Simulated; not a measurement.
{"material": "amorphous Ti₇₆Zn₁₇Ta₇ oxide", "nominal_atomic_percent": {"O": 65.1, "Ta": 2.44, "Ti": 26.53, "Zn": 5.93}, "how_its_cells_were_made": "The learned potential PET-MAD-S 1.6 cooled 6 melts of about 98 atoms (starting temperature 2700 to 3200 K) at 60 to 71 K/ps, with its pressure corrected to DFT's, to 45% of their starting temperature, and then to 300 K in a few ps. VASP, in r²SCAN+rVV10 without spin, then relaxed each glass's atoms and volume at 0 K. Springs kept the hot anions from pairing. So fast a quench leaves more disorder than a real glass has, and the composition may really crystallise or unmix.", "cell": "Number 5 of 6. One cell's values scatter about the glass's.", "atoms_in_the_cell": {"O": 65, "Ta": 2, "Ti": 27, "Zn": 6}, "structure": {"method": "A learned potential's quench, last relaxed in r²SCAN+rVV10 by our DFT code.", "cubic_cell_side_angstrom": 10.425, "positions_angstrom": {"O": [[4.71, 8.32, 5.12], [9.85, 6.6, 9.95], [0.03, 5.81, 4.56], [1.33, 7.42, 8.51], [8.52, 7.9, 4.7], [6.0, 3.84, 9.8], [6.26, 1.59, 8.42], [2.04, 5.34, 1.87], [8.97, 1.44, 9.45], [7.82, 10.41, 5.02], [6.18, 2.99, 3.22], [4.05, 9.67, 1.03], [6.01, 9.73, 6.78], [4.14, 1.29, 6.6], [9.27, 9.25, 0.8], [1.99, 2.67, 5.82], [4.31, 4.45, 1.26], [9.68, 4.07, 1.65], [9.96, 4.06, 6.37], [1.57, 8.3, 0.78], [8.96, 1.7, 6.86], [6.62, 8.56, 2.25], [8.13, 0.75, 2.57], [10.12, 1.62, 1.19], [0.35, 1.1, 3.97], [8.98, 4.02, 9.67], [7.43, 2.31, 0.68], [2.5, 5.47, 4.6], [4.7, 1.82, 1.0], [8.21, 9.7, 8.12], [5.38, 6.12, 8.26], [6.87, 5.01, 1.48], [3.13, 7.89, 3.23], [0.84, 3.46, 3.67], [4.98, 7.09, 0.8], [5.52, 8.66, 9.05], [8.57, 2.68, 4.21], [2.03, 2.68, 0.47], [9.37, 6.39, 7.29], [6.85, 10.22, 0.07], [1.58, 8.14, 5.74], [1.79, 5.12, 7.17], [9.15, 6.65, 2.06], [4.92, 5.75, 3.65], [2.99, 0.72, 9.22], [4.87, 4.28, 6.29], [5.39, 0.44, 4.07], [7.71, 5.01, 5.2], [0.97, 4.57, 9.69], [3.4, 3.05, 3.47], [2.78, 0.13, 4.62], [7.34, 3.88, 7.59], [1.37, 0.36, 6.94], [7.3, 6.27, 9.83], [3.77, 6.71, 6.62], [6.94, 7.45, 6.71], [2.15, 0.55, 2.1], [0.75, 2.13, 8.55], [3.51, 9.15, 7.29], [0.46, 9.69, 8.99], [9.82, 9.49, 6.47], [6.55, 2.33, 5.69], [3.52, 5.42, 9.5], [0.41, 8.87, 3.14], [3.64, 3.19, 8.14]], "Ta": [[8.57, 5.48, 0.72], [5.91, 3.21, 1.4]], "Ti": [[8.36, 3.2, 6.06], [3.77, 5.11, 7.62], [8.97, 6.28, 5.44], [9.95, 0.53, 7.83], [8.51, 0.56, 0.81], [0.11, 8.35, 10.19], [5.6, 8.85, 0.69], [9.89, 2.4, 2.97], [1.99, 9.1, 2.36], [2.11, 1.83, 4.15], [0.42, 5.9, 8.36], [5.18, 7.89, 7.26], [4.42, 10.2, 5.4], [3.2, 0.94, 0.64], [1.12, 4.33, 5.53], [3.45, 4.8, 3.07], [1.76, 9.0, 7.43], [6.55, 10.16, 8.61], [7.95, 9.08, 6.21], [7.52, 2.87, 9.19], [2.5, 1.72, 7.82], [2.96, 7.26, 4.98], [7.03, 1.28, 4.05], [2.51, 4.45, 0.3], [5.45, 5.71, 10.2], [0.06, 2.81, 10.14], [5.3, 2.61, 7.06]], "Zn": [[8.66, 8.44, 2.71], [5.32, 7.62, 3.27], [0.29, 5.49, 2.69], [0.32, 9.75, 4.83], [7.44, 5.9, 7.91], [5.98, 4.46, 4.62]]}}, "density": {"method": "The volume that VASP's r²SCAN+rVV10 gave after the learned potential's quench.", "known_error": "It was 4% from the measured density (root mean square) in 45 oxide glasses and dense films.", "g_per_cm3": 4.52}, "thermal_conductivity": {"method": "Calculated by the harmonic theory of Allen and Feldman, in r²SCAN+rVV10 without spin, by our plane-wave PAW DFT code. That relaxed the cell's atoms again at its volume, to 0.003 eV/Å, and found its force constants by perturbation theory, at 500 eV and Γ. They were interpolated to 4×4×4 wavevectors, with the long-ranged forces of the Born charges. A mode's diffusivity sums its couplings to the others by the heat flux, and we gave that sum's delta function a Gaussian's standard deviation of 1.2 meV, which is four spacings of the lower half of the modes. The modes have Bose–Einstein statistics, and the structure is frozen at every temperature. Anharmonicity, the long free paths of sound waves, any electrons' heat and a film's interfaces are left out.", "known_error": "It usually reads low, and it failed its check on films. For about 55 bulk oxide glasses at room temperature, it gave a median 0.8 of the measured value, and 0.65 to 1.1 for eight in ten. About a quarter of those were measured as diffusivities, which we multiplied by our own heat capacities. For 19 oxide and nitride films the median was 0.8 too, but that range was 0.5 to 1.6, and it predicted the changes between one laboratory's films no better than assuming none. In–Zn and In–Ga–Zn oxides read 0.45 to 0.75, and no oxide of Hf or Zr could be checked. Other temperatures are nearly unchecked, and the cold values can be much lower still, as Si₃N₄'s was at 100 K.", "at_300_k_w_per_m_k": 1.12, "along_x_y_and_z_at_300_k_w_per_m_k": [1.13, 1.11, 1.12], "by_temperature_w_per_m_k": {"100 K": 0.511, "150 K": 0.745, "200 K": 0.914, "250 K": 1.04, "300 K": 1.12, "400 K": 1.23, "500 K": 1.29, "600 K": 1.33}}, "dielectric_response": {"method": "Perturbation theory in r²SCAN+rVV10 by our DFT code, on a shifted 2×2×2 mesh, with the ions' part from the harmonic modes at Γ. One soft mode can dominate that part in a cell.", "known_error": "These weren't themselves checked against measurements. In 356 oxide cells both constants were a median 2% above those of a method in VASP, whose static constant erred by about 25% against measured oxides. That one was 1.6 to 1.8 times too high for five of nine films with much La or Zr, and only 0.4 to 0.6 of the four highest measured constants, those of Nb₂O₅, SrTa₂O₆, LaLuO₃ and a bismuth borate.", "electronic_dielectric_constant": 5.37, "static_dielectric_constant": 29.6, "mean_born_charges_e": {"O": -2.61, "Ta": 6.37, "Ti": 5.26, "Zn": 2.5}}, "run_times": ["r²SCAN+rVV10 relaxation, perturbation theory with a field and Allen–Feldman sums in our DFT code (100 atoms): 563 s on 16 vCPUs (AMD EPYC)."]}